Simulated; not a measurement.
{"formula": "PtAsO4", "space_group": "I4_1md", "property": "orbital make-up of the electronic states", "method": {"name": "r²SCAN, with Löwdin's projections of the states", "program": "our DFT code", "known_error": "In our tests on 61 crystals, our DFT code and VASP agreed within 0.05 eV on a centre and 1 point on a share nine times in ten, but another choice of orbitals often changes a share by 10 to 60% of itself, and typically moves a centre by 0.1 eV, or by 0.3 for an early metal's d and 0.7 for a metal's p."}, "notes": ["Our DFT code projects the states on free atoms' orbitals, made orthogonal by Löwdin's method, and our own script averages over energy, so counts and shares are approximate.", "A shell's centre is the mean energy of the middle 80% of its filled states, over all its element's atoms, and its marks are the means around their 10% and 90% points. Its count includes its share of the bonds, so a formally empty shell has one too.", "What a shell has below the lowest energy that is counted, as in the 2s bands of N, O and F, is left out, so its count can be short.", "Energies are from the Fermi level, and states are counted down to −12 eV, or −17 for As 4s. A shell may have gaps between its marks, so its centre is a mean and needn't be a level. Weight in a distant band can pull a mark far out, and the centre too.", "Densities of states are of both spins, and are converged to about 5%, except beside narrow peaks and in dips. Those at the Fermi level are averaged over about 0.1 eV, so beside a steep edge they take in its tail.", "The rest of the states lies in shells that aren't named, such as most elements' outer s, or in no orbital, as between the atoms. Most metals' empty p shells aren't projected on, so their neighbours' counts and shares take in part of that weight.", "These states are calculated without spin–orbit coupling, which would split Pt 5d."], "structure": {"cell": {"a": 6.544, "c": 6.058}, "sites": [["Pt", "4a", 0, 0, 0], ["As", "4a", 0, 0, 0.4965], ["O", "8b", 0, 0.189, 0.2624], ["O", "8b", 0, 0.1935, 0.7372]], "relaxed_in": "r²SCAN", "starting_structure": "a calculated one from the Alexandria database"}, "values": {"filled_shells": {"Pt 5d": {"electrons_per_atom": 7.7, "centre_eV": -4.75, "lower_mark_eV": -8.5, "upper_mark_eV": -1.6}, "As 4s": {"electrons_per_atom": 1.1, "centre_eV": -10.16, "lower_mark_eV": -13.3, "upper_mark_eV": -0.7}, "As 4p": {"electrons_per_atom": 1.3, "centre_eV": -7.75, "lower_mark_eV": -9.4, "upper_mark_eV": -3.9}, "O 2p": {"electrons_per_atom": 4.8, "centre_eV": -5.54, "lower_mark_eV": -8.8, "upper_mark_eV": -2.4}}, "states_at_the_fermi_level_per_eV_per_atom": 0.26, "mean_states_per_eV_per_atom_in_ranges_from_the_fermi_level": {"−1.5 to 0 eV": 0.19, "−0.3 to 0 eV": 0.28, "0 to 0.3 eV": 0.26, "0 to 1.5 eV": 0.28}, "shares_at_the_fermi_level_percent": {"Pt 5d": 38, "O 2p": 32, "As 4s": 12, "As 4p": 4, "the rest": 14}, "states_at_the_fermi_level_per_eV_per_atom_of_its_element": {"Pt 5d": 0.59, "As 4s": 0.18, "As 4p": 0.06, "O 2p": 0.12}}, "ground_state": {"method": "r²SCAN", "program": "our DFT code", "energy_above_hull_meV_per_atom": 152, "magnetic_order": "none"}, "notes_on_the_results": {"notes": ["Within 1.5 eV of the Fermi level the density of states, per eV and atom and averaged over about 0.1 eV, is highest (0.69) at the lower end of that range. Within 1.5 eV of the Fermi level it is lowest (0.020) at −1.10 eV."]}, "run_times": {"this_property": ["Our DFT code, r²SCAN single point with density of states (12 atoms, 8×8×8 k-mesh, 15×15×15 k-mesh for the density of states): 32 s on 16 vCPUs (AMD EPYC)."]}}